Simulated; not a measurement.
{"formula": "Zr5AlSn2", "space_group": "I4/mcm", "property": "relaxed structure and formation energy", "method": {"name": "r²SCAN", "program": "dft", "known_error": "On alloys and other crystals with few anions or none in our tests, it missed measured formation enthalpies by 0.05 eV per atom and volumes by 1.5% on average. Its competing phases and elements may have used one too. Put on one zero, their energies agreed within 0.13 meV per atom in nine of ten, but about one magnetic run in fifty ended in another state."}, "notes": ["A learned potential took the relaxation's first steps, and DFT finished it. No distortion of lower symmetry was looked for, except any that an order of spins or orbitals brings, so the crystal may be unstable against one.", "The values with spin–orbit coupling rest on a further run, with no atom moved and the spins started along c. All the others leave it out.", "The hull is built from a list of measured and predicted phases of these elements, in the same method. Most of those were relaxed by a learned potential and then loosely by DFT, which in a few left the potential's cell as it was.", "In our tests the cohesive energies of 22 transition metals missed by 0.4 eV per atom on average, and a compound carries its elements' errors in proportion.", "The states at the Fermi level are averaged over about 0.1 eV.", "A label such as Zr1 counts that element's sites, in the structure's order.", "The formation energy is relative to ω-Zr (lower in r²SCAN than its usual form), fcc Al and grey Sn.", "Our list of phases has no other structure of this formula, so none was compared.", "r²SCAN puts grey tin, the reference for Sn, about 0.1 eV per atom too far below white tin, the metal (against the real difference in Mehl et al., arXiv:2010.07168). So a metal's formation energy can be about 0.1 eV too high for each Sn atom, as our fit to measured intermetallics also finds, with a wide scatter. That changes its energy above the hull only where elemental Sn is a competing phase."], "caution": "Some of these results are doubtful; see the notes after them.", "structure": {"cell": {"a": 11.233, "c": 5.538}, "sites": [["Zr", "4b", 0, 0.5, 0.25], ["Zr", "16k", 0.077, 0.2146, 0], ["Al", "4a", 0, 0, 0.25], ["Sn", "8h", 0.1637, 0.6637, 0]], "relaxed_in": "r²SCAN", "before_relaxation": {"source": "a calculated one from the Materials Cloud three-dimensional crystals database, as copied in the data set Massive Atomic Diversity", "space_group": "I4/mcm", "cell": {"a": 11.138, "c": 5.45}, "sites": [["Zr", "4b", 0, 0.5, 0.25], ["Zr", "16k", 0.077, 0.2154, 0], ["Al", "4a", 0, 0, 0.25], ["Sn", "8h", 0.164, 0.664, 0]]}}, "values": {"formation_energy_eV_per_atom": -0.593, "energy_above_hull_meV_per_atom": 0, "cohesive_energy_eV_per_atom": 5.41, "band_gap_eV": 0.0, "states_at_fermi_level_per_eV_per_atom": 0.83, "unenhanced_sommerfeld_coefficient_mJ_per_K2_per_mol_of_atoms": 1.94, "density_g_per_cm3": 6.85, "volume_Å3_per_atom": 21.84, "magnetic_order": "ferromagnetic", "kind_of_order_is_decided_in_this_method": false, "net_moment_μB_per_formula_unit": 0.46, "formation_energy_with_spin_orbit_eV_per_atom": -0.594, "band_gap_with_spin_orbit_eV": 0.0, "dimensions_of_bonding": 3, "is_polar": false, "nearest_neighbours_Å": {"Al–Al": 2.77, "Zr–Zr": 2.77, "Zr–Al": 2.91, "Zr–Sn": 2.95}, "neighbours": {"Zr1": "10 Zr (2 at 2.77 and 8 at 3.60 Å) and 4 Sn at 2.95 Å", "Zr2": "2 Al at 2.91 Å, 4 Sn (1 at 2.97, 1 at 3.03 and 2 at 3.24 Å) and 9 Zr at 3.27 to 3.62 Å", "Al": "2 Al at 2.77 Å and 8 Zr at 2.91 Å", "Sn": "10 Zr at 2.95 to 3.24 Å"}, "shortest_distances_of_other_pairs_Å": {"Sn–Sn": 3.9}, "lowest_mixture_of_other_formulas": [{"formula": "Zr5Sn3", "space_group": "P6_3/mcm", "share_of_atoms": 0.667, "formation_energy_eV_per_atom": -0.633, "structure_is_from": "the Materials Project"}, {"formula": "Zr4Al3", "space_group": "P6/mmm", "share_of_atoms": 0.233, "formation_energy_eV_per_atom": -0.512, "structure_is_from": "the Materials Project"}, {"formula": "Zr3Al", "space_group": "Pm-3m", "share_of_atoms": 0.1, "formation_energy_eV_per_atom": -0.309, "structure_is_from": "the Materials Project"}], "energy_above_that_mixture_meV_per_atom": -20}, "notes_on_the_results": {"notes": ["The relaxed crystal is itself among the listed phases, one built by analogy with a form of Nb₅GaSn₂.", "The magnetic order is undecided, since the lowest states are too close to rank with confidence. DFT often gives a metal weak moments that the real one lacks, so this one's may not be real.", "Its states at the Fermi level have no value with spin–orbit coupling, since the ground state and the further runs with it and without it don't all have the same net moment, which may or may not be the coupling's doing."]}, "run_times": {"relaxation_and_ground_state": ["r²SCAN single point, 9 runs: from 18 s (16 atoms, 160 k-points, light settings) to 4.7 min (16 atoms, 160 k-points, spin-polarised, light settings) on 4 vCPUs, summing to 15 min.", "r²SCAN single point (16 atoms, 320 k-points): 6 s on 16 vCPUs (AMD EPYC).", "r²SCAN relaxation (16 atoms, 160 k-points, 5 steps): 48 s on 4 vCPUs (Intel Xeon Platinum 8488C).", "r²SCAN single point with band energies (16 atoms, 320 k-points, bands at 82 k-points, spin-polarised): 2.2 min on 4 vCPUs (Intel Xeon).", "r²SCAN single point with density of states (16 atoms, 81 k-points, 648-point k-mesh for the density of states, spin-polarised): 4 s on one H100 GPU.", "r²SCAN+SOC single point with density of states (16 atoms, 81 k-points, 648-point k-mesh for the density of states): 17 s on one H100 GPU.", "Together these used 74 vCPU-minutes and 21 s of an H100."]}}